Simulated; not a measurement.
{"formula": "CaB2O4", "space_group": "Pccn", "property": "band gap", "method": {"name": "HSE06, without phonons or spin–orbit coupling, but for the values that name the coupling", "program": "dft"}, "notes": ["HSE06's band edges were sought on its k-mesh, at points where the ground state's bands lie at or near their edges, and where its own levels pointed to a narrower gap. So a place that symmetry doesn't fix is usually taken from those bands, and is only rough.", "Coordinates of k are in the reciprocal axes of the conventional cell."], "structure": {"cell": {"a": 8.362, "b": 13.824, "c": 5.008}, "sites": [["Ca", "8e", 0.1159, 0.1435, 0.1217], ["B", "8e", 0.0363, 0.6375, 0.8739], ["B", "8e", 0.2455, 0.5502, 0.1282], ["O", "8e", 0.1005, 0.6093, 0.1127], ["O", "8e", 0.1054, 0.1861, 0.6298], ["O", "8e", 0.1111, 0.6134, 0.6404], ["O", "8e", 0.2416, 0.0091, 0.878]], "relaxed_in": "r²SCAN", "starting_structure": "a measured one from the Crystallography Open Database"}, "values": {"band_gap_eV": 7.9, "gap_type": "indirect, but nearly direct", "valence_top_at": "near k = (0, 0, 0.38)", "conduction_bottom_at": "Γ", "least_direct_gap_eV": 7.92, "least_direct_gap_at": "Γ", "band_gap_with_spin_orbit_eV": 7.9}, "ground_state": {"method": "r²SCAN", "program": "dft", "energy_above_hull_meV_per_atom": 0, "band_gap_eV": 6.69, "magnetic_order": "none"}, "notes_on_the_results": {"notes": ["Spin–orbit coupling doesn't change the gap in r²SCAN on this structure, and so is taken not to change HSE06's."], "on_the_method": {"known_error": "In our tests on 19 crystals other than halides to which it gave over 6 eV, HSE06 missed the measured gap, mostly an edge of absorption, by 0.65 eV on average, and was usually too narrow."}}, "run_times": {"this_property": ["HSE06 single point with band energies (56 atoms, 18 k-points, bands at 1 k-point): 3.0 min on 32 vCPUs (AMD EPYC).", "r²SCAN+SOC single point with band energies (56 atoms, 24 k-points, with a search for the band edges): 68 min on 16 vCPUs (AMD EPYC).", "Together these used 20 vCPU-hours.", "Of these, the runs added for a study of the band edges with spin–orbit coupling used 18 vCPU-hours."]}}